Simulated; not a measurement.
{"material": "amorphous SiO₂/largely crystalline HfO₂ with an oxide layer of 75% Lu and 25% Ba", "family": "dipole layers between amorphous silica and largely crystalline hafnia", "design": {"dopant": "Lu", "codopant": "Ba", "share": 25}, "added_cations_1e14_per_cm2": {"Ba": 1.81, "Lu": 5.44}, "method": "Learned potentials made this structure. NEP89 quenched the two films, and PET-MAD relaxed them, and then, with every mass set to 25 u, melted the middle of the stack at 5000 K, held it at 3200 K for 4.5 ps, cooled it to 1400 K in 9 ps and then to 100 K, and relaxed it. r²SCAN at 500 eV (PAW, Γ point, dipole correction) then relaxed it for up to 12 steps, towards 0.12 eV/Å. Atoms tagged 0 stayed where the potentials put them, and those tagged 2 moved as one body. The undoped stacks' and crystalline oxides' values were calculated beforehand in the DFT code, with the same PAW files. A threshold shift is the vacuum step of a blank, which is the same stack with a layer of HfO₂, less this stack's.", "check_against_measurements": "This method missed its check: for six elements, differences between mean shifts were 0.32 V off, where 0.25 was allowed and predicting no change gives 0.44. That supports a large change's direction, and not its size. The other quantities are unchecked. No measured shift was compared for Ba. No measured shift was compared for Lu.", "limits": "There is no silicon channel, gate metal or fixed charge, and the layer was put at the interface by hand. The potentials have no explicit long-range electrostatics. PET-MAD's energies favour large dipoles more than r²SCAN's do, so it probably exaggerates differences between layers. The slab's free faces can set its gap. The melt's height is fixed by an assumed volume for each oxide, which the added thickness mostly repeats.", "note": "This is one small glass. Its step scatters from glass to glass by 0.6 to 1.2 V, depending on the layer, so only the mean of many is a prediction. A state's shares are as the DFT code divides it among the atoms, and another division would give other shares.", "zero_of_the_shifts": "The blank only adds HfO₂ to HfO₂, which should shift nothing, yet its vacuum step lies 0.26 ± 0.05 V from that of the stack with no layer, for an unknown cause. So the zero of these shifts is unsure by about that much, and those from the blank were mostly more negative than the measured ones.", "threshold_shift_of_all_cells_V": {"mean": -0.548, "standard_error": 0.073, "cells": 128, "mean_from_the_stack_with_no_layer": -0.284}, "r2SCAN": {"vacuum_step_hafnia_less_silica_eV": -0.101, "slab_gap_eV": 4.185, "highest_filled_state_shares": {"O": 0.95, "Si": 0.0, "Hf": 0.04, "Lu": 0.01, "Ba": 0.0}, "lowest_empty_state_shares": {"O": 0.67, "Si": 0.23, "Hf": 0.01, "Lu": 0.05, "Ba": 0.04}, "threshold_shift_V": -1.287, "largest_force_left_eV_per_angstrom": 0.105, "dopants": {"Ba": {"effective_coordination_number": 5.79, "oxygen_bond_angstrom": 2.733, "share_of_its_oxygens_on_Si": 0.83, "share_of_its_oxygens_on_Hf": 0.25}, "Lu": {"effective_coordination_number": 5.4, "oxygen_bond_angstrom": 2.208, "share_of_its_oxygens_on_Si": 0.46, "share_of_its_oxygens_on_Hf": 0.5}}, "Si_O_Si_bridges": 41, "oxygens_on_one_Si": 14, "O_O_bonds": 0}, "structure_from_the_learned_potentials": {"cell_angstrom": [10.5, 10.5, 29.0], "elements": "O O O Si O O Si Si O O O O O O Si O O Si Si O O O Si O O Si Si Si Si O O O Si Si O O O O O O O O O Si O Si O O O O O O Si Si Si O Si O Si O Si O O Si O Si Si O O O O O O O Hf O O O Hf O O O Hf O O O O Hf Hf Hf O Hf Hf Hf O Hf Hf O Hf O Hf Hf O O O Hf Hf O O O O O Hf O O O Hf O O O Hf Hf O Hf O Hf Hf O O O O O O O O O Hf O O O O O O O Lu Lu O Lu O O Ba O O Lu Lu O O O Ba O Lu O O", "tags": "0010101110110011100001100000111101010111100011001100110001111111000011002121222112111212221121211121112122122111121222122221211111122211222212121111111111111111111", "positions_angstrom": [[1.993, 1.491, 8.784], [4.124, 2.274, 7.387], [8.954, 8.897, 12.495], [9.264, 4.665, 5.862], [9.399, 8.736, 9.91], [5.684, 2.677, 5.355], [5.37, 10.166, 9.258], [1.172, 6.471, 10.972], [6.049, 2.958, 14.914], [8.797, 4.752, 7.417], [9.204, 1.04, 14.002], [0.595, 5.736, 9.6], [2.145, 7.383, 7.847], [10.11, 0.345, 8.539], [6.83, 5.79, 10.66], [3.592, 9.732, 14.358], [3.209, 3.511, 9.796], [0.971, 0.713, 7.776], [4.201, 2.12, 5.781], [4.209, 0.537, 5.419], [8.827, 8.846, 5.872], [6.777, 4.913, 11.977], [8.824, 10.052, 9.142], [0.707, 1.694, 6.493], [6.186, 9.282, 5.852], [2.077, 8.446, 6.614], [9.853, 7.606, 6.182], [4.667, 9.713, 6.24], [2.965, 4.096, 11.327], [4.335, 9.518, 10.419], [8.068, 6.83, 10.844], [6.969, 5.031, 9.182], [0.854, 7.152, 8.811], [7.215, 1.695, 10.437], [7.365, 2.613, 7.486], [2.48, 5.672, 11.442], [4.688, 10.034, 7.828], [1.798, 3.332, 12.192], [7.476, 1.027, 16.389], [1.44, 7.894, 10.175], [1.894, 10.485, 17.759], [10.065, 7.369, 7.808], [2.804, 2.816, 5.208], [7.881, 3.848, 8.404], [5.86, 1.182, 9.596], [1.732, 3.377, 13.867], [1.689, 9.894, 7.219], [1.978, 3.761, 7.485], [8.077, 2.911, 9.77], [5.492, 6.83, 10.691], [3.549, 8.567, 5.939], [7.71, 10.076, 7.875], [7.764, 9.888, 16.253], [7.133, 2.608, 16.054], [2.926, 2.761, 8.354], [8.186, 3.61, 5.189], [1.425, 3.113, 6.1], [6.505, 9.041, 9.688], [9.751, 2.205, 15.016], [4.14, 6.576, 18.228], [5.559, 8.43, 10.891], [6.747, 1.676, 11.974], [4.27, 3.775, 12.182], [9.193, 7.861, 11.304], [9.304, 6.249, 5.446], [7.235, 2.443, 5.864], [7.643, 9.903, 6.265], [7.726, 0.898, 5.573], [8.266, 0.432, 10.396], [6.668, 3.098, 17.579], [0.268, 4.088, 5.529], [0.856, 7.983, 5.631], [8.338, 4.788, 23.758], [4.656, 8.294, 16.418], [1.794, 3.035, 23.382], [9.564, 3.078, 18.235], [8.336, 1.288, 23.754], [0.323, 10.036, 21.997], [9.709, 8.285, 22.283], [4.211, 1.258, 20.117], [4.364, 9.944, 18.341], [0.321, 3.037, 21.995], [5.412, 4.848, 18.364], [1.658, 3.168, 17.909], [9.189, 9.148, 16.069], [3.046, 10.043, 21.799], [4.167, 8.239, 20.162], [1.795, 10.036, 23.384], [1.795, 6.534, 23.378], [7.046, 6.535, 23.386], [1.615, 4.787, 20.004], [0.248, 4.789, 18.507], [4.461, 8.288, 22.28], [2.78, 10.057, 19.685], [3.089, 8.288, 23.75], [5.51, 8.153, 18.477], [8.133, 6.526, 19.635], [9.409, 8.224, 20.145], [7.042, 3.035, 23.383], [9.446, 1.319, 20.166], [5.337, 1.292, 18.339], [8.14, 2.967, 19.659], [0.646, 1.287, 23.81], [1.632, 6.156, 17.808], [3.089, 4.785, 23.749], [9.709, 1.286, 22.283], [0.289, 1.344, 18.243], [5.898, 8.289, 23.811], [5.571, 3.035, 21.992], [4.359, 1.141, 16.494], [6.961, 4.621, 19.751], [9.753, 10.118, 18.344], [2.774, 3.059, 19.744], [3.047, 6.537, 21.795], [4.253, 2.991, 18.36], [5.573, 6.537, 21.996], [4.456, 1.285, 22.283], [0.648, 4.788, 23.808], [4.503, 4.715, 16.515], [8.297, 10.036, 21.799], [7.044, 10.036, 23.383], [9.707, 4.786, 22.283], [8.339, 8.286, 23.756], [3.325, 9.83, 16.366], [0.648, 8.283, 23.809], [2.737, 6.568, 19.669], [8.266, 9.927, 19.674], [1.69, 8.334, 19.472], [6.922, 8.302, 19.92], [1.646, 1.333, 19.869], [9.528, 6.423, 18.13], [8.295, 6.536, 21.8], [0.323, 6.535, 21.989], [5.897, 4.786, 23.807], [7.002, 1.2, 19.484], [4.183, 4.823, 20.098], [4.46, 4.786, 22.279], [5.895, 1.285, 23.809], [3.042, 3.031, 21.796], [3.088, 1.287, 23.758], [6.67, 6.49, 18.096], [8.293, 3.039, 21.799], [8.569, 3.189, 15.577], [5.575, 10.037, 21.99], [7.704, 10.497, 12.988], [3.248, 6.383, 16.068], [2.364, 4.583, 14.78], [3.267, 3.0, 16.291], [7.047, 9.471, 17.691], [0.16, 3.242, 14.167], [0.426, 9.499, 14.239], [0.101, 1.461, 16.177], [2.57, 2.082, 14.39], [5.239, 8.39, 14.318], [0.277, 8.24, 17.75], [6.933, 9.593, 14.853], [1.828, 8.338, 16.132], [9.455, 4.799, 20.157], [4.093, 1.092, 12.527], [10.454, 6.932, 11.942], [5.541, 4.602, 13.6], [5.962, 8.983, 12.351], [4.684, 6.412, 14.28]]}, "structure_after_r2SCAN": {"cell_angstrom": [10.5, 10.5, 29.0], "elements": "O O O Si O O Si Si O O O O O O Si O O Si Si O O O Si O O Si Si Si Si O O O Si Si O O O O O O O O O Si O Si O O O O O O Si Si Si O Si O Si O Si O O Si O Si Si O O O O O O O Hf O O O Hf O O O Hf O O O O Hf Hf Hf O Hf Hf Hf O Hf Hf O Hf O Hf Hf O O O Hf Hf O O O O O Hf O O O Hf O O O Hf Hf O Hf O Hf Hf O O O O O O O O O Hf O O O O O O O Lu Lu O Lu O O Ba O O Lu Lu O O O Ba O Lu O O", "tags": "0010101110110011100001100000111101010111100011001100110001111111000011002121222112111212221121211121112122122111121222122221211111122211222212121111111111111111111", "positions_angstrom": [[1.993, 1.491, 8.784], [4.124, 2.274, 7.387], [8.865, 8.715, 12.408], [9.264, 4.665, 5.862], [9.376, 8.66, 9.858], [5.684, 2.677, 5.355], [5.382, 10.153, 9.242], [1.129, 6.327, 10.936], [5.947, 2.24, 14.642], [8.797, 4.752, 7.417], [9.171, 0.702, 13.77], [0.608, 5.683, 9.505], [2.145, 7.383, 7.847], [10.11, 0.345, 8.539], [6.706, 5.698, 10.584], [3.468, 9.263, 14.14], [3.237, 3.503, 9.773], [0.971, 0.713, 7.776], [4.201, 2.12, 5.781], [4.209, 0.537, 5.419], [8.827, 8.846, 5.872], [6.622, 4.806, 11.884], [8.834, 10.017, 9.13], [0.707, 1.694, 6.493], [6.186, 9.282, 5.852], [2.077, 8.446, 6.614], [9.853, 7.606, 6.182], [4.667, 9.713, 6.24], [2.891, 3.935, 11.329], [4.298, 9.472, 10.332], [7.965, 6.718, 10.73], [6.873, 4.957, 9.108], [0.854, 7.152, 8.811], [7.239, 1.672, 10.427], [7.365, 2.613, 7.486], [2.406, 5.519, 11.47], [4.688, 10.034, 7.828], [1.638, 3.156, 12.033], [7.497, 0.469, 16.174], [1.438, 7.8, 10.221], [1.778, 9.98, 17.488], [10.065, 7.369, 7.808], [2.804, 2.816, 5.208], [7.881, 3.848, 8.404], [5.894, 1.153, 9.565], [1.537, 3.045, 13.689], [1.689, 9.894, 7.219], [1.978, 3.761, 7.485], [8.11, 2.895, 9.761], [5.376, 6.731, 10.52], [3.549, 8.567, 5.939], [7.71, 10.076, 7.875], [7.721, 9.324, 16.028], [7.011, 1.998, 15.83], [2.926, 2.761, 8.354], [8.186, 3.61, 5.189], [1.425, 3.113, 6.1], [6.474, 8.969, 9.616], [9.639, 1.838, 14.827], [4.01, 6.005, 17.934], [5.473, 8.322, 10.748], [6.748, 1.619, 11.946], [4.137, 3.501, 12.221], [9.11, 7.713, 11.21], [9.304, 6.249, 5.446], [7.235, 2.443, 5.864], [7.643, 9.903, 6.265], [7.726, 0.898, 5.573], [8.262, 0.378, 10.383], [6.502, 2.491, 17.326], [0.268, 4.088, 5.529], [0.856, 7.983, 5.631], [8.167, 4.209, 23.484], [4.578, 7.783, 16.17], [1.623, 2.457, 23.108], [9.417, 2.515, 17.993], [8.165, 0.71, 23.48], [0.152, 9.458, 21.723], [9.538, 7.707, 22.01], [4.041, 0.715, 19.848], [4.242, 9.393, 18.1], [0.15, 2.459, 21.721], [5.279, 4.285, 18.087], [1.513, 2.636, 17.668], [9.148, 8.598, 15.808], [2.875, 9.464, 21.525], [4.014, 7.655, 19.883], [1.624, 9.458, 23.11], [1.624, 5.956, 23.104], [6.875, 5.957, 23.112], [1.449, 4.238, 19.762], [0.097, 4.231, 18.256], [4.29, 7.709, 22.007], [2.621, 9.498, 19.424], [2.918, 7.71, 23.476], [5.385, 7.589, 18.218], [7.988, 5.959, 19.366], [9.262, 7.641, 19.859], [6.871, 2.457, 23.109], [9.284, 0.745, 19.889], [5.163, 0.758, 18.106], [7.985, 2.387, 19.398], [0.475, 0.708, 23.536], [1.494, 5.594, 17.553], [2.918, 4.207, 23.475], [9.538, 0.708, 22.009], [0.142, 0.785, 18.006], [5.727, 7.711, 23.537], [5.4, 2.456, 21.719], [4.199, 0.627, 16.243], [6.798, 4.034, 19.466], [9.652, 9.548, 18.092], [2.611, 2.517, 19.49], [2.876, 5.959, 21.521], [4.09, 2.47, 18.098], [5.402, 5.959, 21.722], [4.285, 0.707, 22.009], [0.477, 4.21, 23.534], [4.484, 4.156, 16.158], [8.126, 9.458, 21.526], [6.873, 9.458, 23.109], [9.536, 4.208, 22.009], [8.168, 7.708, 23.482], [3.22, 9.285, 16.154], [0.477, 7.705, 23.535], [2.597, 6.007, 19.394], [8.132, 9.351, 19.396], [1.556, 7.785, 19.168], [6.773, 7.736, 19.668], [1.485, 0.778, 19.619], [9.377, 5.849, 17.855], [8.124, 5.958, 21.526], [0.152, 5.957, 21.715], [5.726, 4.208, 23.534], [6.842, 0.617, 19.211], [4.022, 4.273, 19.819], [4.289, 4.207, 22.005], [5.724, 0.707, 23.535], [2.871, 2.453, 21.522], [2.917, 0.709, 23.485], [6.539, 5.925, 17.837], [8.122, 2.461, 21.525], [8.39, 2.736, 15.392], [5.404, 9.459, 21.716], [7.571, 10.276, 12.871], [3.123, 5.88, 15.818], [2.194, 4.178, 14.656], [3.106, 2.505, 16.069], [6.987, 8.876, 17.438], [-0.034, 2.969, 14.01], [0.413, 9.224, 14.041], [0.001, 1.035, 15.936], [2.309, 1.682, 14.146], [5.141, 7.936, 14.084], [0.137, 7.648, 17.447], [6.861, 9.105, 14.647], [1.756, 7.791, 15.884], [9.289, 4.235, 19.886], [4.131, 0.803, 12.606], [10.348, 6.745, 11.835], [5.542, 4.183, 13.581], [5.877, 8.802, 12.222], [4.554, 5.97, 14.06]]}, "run_times": ["melt and quench of 2 cells with the learned potential PET-MAD, 64 runs (163 atoms): 1,997 to 6,034 s each on 4 vCPUs (AMD EPYC, Intel Xeon).", "r²SCAN relaxation, 128 runs (163 atoms): 150 to 2,032 s each on 16 vCPUs (AMD EPYC, Intel Xeon).", "HSE06 single point, 4 runs (163 atoms): 460 to 1,134 s each on 16 vCPUs (AMD EPYC, Intel Xeon)."]}